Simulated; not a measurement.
{"material": "amorphous SiO₂/largely crystalline HfO₂ with an oxide layer of Nb, at 10.9×10¹⁴ cations/cm²", "family": "thinner and thicker dipole layers between amorphous silica and largely crystalline hafnia", "design": {"dopant": "Nb", "codopant": null, "share": 50, "cations": 12}, "added_cations_1e14_per_cm2": {"Nb": 10.88}, "method": "Learned potentials made this structure. NEP89 quenched the two films, and PET-MAD relaxed them, and then, with every mass set to 25 u, melted the middle of the stack at 5000 K, held it at 3200 K for 4.5 ps, cooled it to 1400 K in 9 ps and then to 100 K, and relaxed it. r²SCAN at 500 eV (PAW, Γ point, dipole correction) then relaxed it for up to 12 steps, towards 0.12 eV/Å. Atoms tagged 0 stayed where the potentials put them, and those tagged 2 moved as one body. The undoped stacks' and crystalline oxides' values were calculated beforehand in the DFT code, with the same PAW files. A threshold shift is the vacuum step of a blank, which is the same stack with a layer of HfO₂, less this stack's. The blank's layer has as many cations as this one. What HSE06 adds to the blank is taken from a blank with eight. No cell was tested for whether bonds still join the silica to the hafnia.", "check_against_measurements": "At this dose the method failed its check. With La, Al and Y, mean shifts from the blank were 0.37 V off, where predicting no shift gives 0.29, though the three came out in the measured order. From the stack with no layer, which wasn't the check's zero, they were 0.20 V off. The measured values were interpolated or scaled from other doses, and the other elements and quantities are unchecked at this one. No measured shift was compared for Nb.", "limits": "There is no silicon channel, gate metal or fixed charge, and the layer was put at the interface by hand. The potentials have no explicit long-range electrostatics. PET-MAD's energies favour large dipoles more than r²SCAN's do, so it probably exaggerates differences between layers. The slab's free faces can set its gap. The melt's height is fixed by an assumed volume for each oxide, which the added thickness mostly repeats.", "note": "This is one small glass. Its step scatters from glass to glass by 0.6 to 1.2 V, depending on the layer, so only the mean of many is a prediction. A state's shares are as the DFT code divides it among the atoms, and another division would give other shares.", "zero_of_the_shifts": "The blank only adds HfO₂ to HfO₂, which should shift nothing, yet its vacuum step lies 0.41 ± 0.05 V from that of the stack with no layer, for an unknown cause. So the zero of these shifts is unsure by about that much, and those from the blank were mostly more negative than the measured ones.", "threshold_shift_of_all_cells_V": {"mean": -0.447, "standard_error": 0.063, "cells": 127, "mean_from_the_stack_with_no_layer": -0.03}, "r2SCAN": {"vacuum_step_hafnia_less_silica_eV": -1.229, "slab_gap_eV": 3.062, "highest_filled_state_shares": {"Si": 0.0, "O": 0.95, "Hf": 0.05, "Nb": 0.0}, "lowest_empty_state_shares": {"Si": 0.0, "O": 0.3, "Hf": 0.01, "Nb": 0.69}, "threshold_shift_V": -0.086, "largest_force_left_eV_per_angstrom": 0.111, "dopants": {"Nb": {"effective_coordination_number": 4.91, "oxygen_bond_angstrom": 1.938, "share_of_its_oxygens_on_Si": 0.14, "share_of_its_oxygens_on_Hf": 0.5}}, "Si_O_Si_bridges": 45, "oxygens_on_one_Si": 6, "O_O_bonds": 0}, "structure_from_the_learned_potentials": {"cell_angstrom": [10.5, 10.5, 31.0], "elements": "Si Si Si Si O Si O O O O O O O O Si O Si O O O O Si Si O Si O Si Si O Si O Si O O Si O O Si Si O Si O O O Si O Si O O O O O O O O Si O O O Si O O O O O O Si O O O Si O O O O Hf Hf Hf O O Hf O Hf O Hf O O Hf O O Hf Hf O O Hf Hf O O Hf Hf O O O O Hf O O Hf O Hf O O Hf O O O O O O O Hf O O O O Hf Hf O O O O O Hf Hf O O O O O O O O Hf Hf O O Nb Nb O O O O Nb O Nb O O O Nb O O O Nb O Nb O Nb Nb O O O Nb O O O O O O O O O O O Nb O Nb", "tags": "101101010100101010011001100100000010100100011100110111110010110101011110122222222111122111122121111111221112212121212212111211212211122212122222111111111111111111111111111111111111111111", "positions_angstrom": [[6.575, 1.382, 12.563], [0.029, 0.477, 6.021], [4.378, 1.297, 10.745], [1.968, 0.366, 9.616], [0.359, 4.674, 5.381], [8.73, 2.8, 11.184], [9.82, 3.483, 7.404], [7.321, 2.699, 11.991], [0.684, 6.24, 7.591], [7.272, 0.065, 11.936], [0.181, 1.954, 5.369], [3.672, 9.9, 7.673], [9.933, 7.522, 9.934], [10.15, 7.222, 5.392], [4.512, 3.945, 9.276], [7.643, 7.976, 5.47], [10.287, 6.229, 8.971], [6.54, 6.491, 7.268], [8.519, 3.264, 5.101], [4.988, 0.05, 9.867], [9.523, 9.276, 11.84], [5.299, 6.483, 8.28], [2.772, 0.63, 7.071], [7.942, 4.811, 18.522], [8.656, 10.402, 11.113], [7.267, 3.893, 7.323], [9.726, 9.904, 8.542], [2.15, 5.206, 10.735], [4.418, 3.445, 7.772], [9.18, 8.419, 5.897], [9.658, 9.838, 5.221], [4.358, 3.107, 6.202], [4.987, 6.878, 5.19], [2.139, 1.494, 8.299], [0.514, 4.013, 12.913], [1.559, 10.446, 6.229], [4.995, 1.264, 12.236], [0.732, 6.16, 5.961], [6.57, 6.749, 5.68], [5.044, 7.965, 8.994], [3.713, 6.039, 5.852], [9.44, 8.628, 7.516], [3.912, 6.239, 7.456], [4.98, 2.685, 10.156], [4.194, 9.34, 9.105], [3.018, 6.531, 11.189], [8.556, 4.02, 8.278], [9.779, 0.637, 7.465], [6.646, 1.462, 14.188], [9.052, 6.823, 12.551], [2.232, 6.563, 5.46], [9.413, 1.334, 11.196], [5.466, 5.275, 9.353], [4.672, 0.88, 19.149], [8.404, 3.234, 9.665], [9.955, 7.75, 11.567], [7.074, 5.351, 5.03], [8.817, 5.601, 8.601], [9.753, 3.778, 11.924], [9.993, 3.36, 5.792], [0.728, 5.396, 9.993], [2.735, 1.239, 10.77], [3.708, 4.437, 5.504], [0.477, 10.251, 9.52], [3.584, 1.677, 6.113], [1.841, 4.385, 12.079], [7.146, 3.866, 5.698], [3.04, 4.35, 9.74], [2.712, 9.378, 9.778], [8.449, 10.007, 9.546], [2.529, 7.561, 12.35], [5.812, 2.971, 5.468], [0.644, 2.757, 22.138], [0.708, 6.583, 25.917], [7.712, 6.583, 25.91], [4.211, 10.464, 24.44], [5.96, 2.629, 25.54], [7.711, 10.466, 24.441], [5.961, 4.099, 24.147], [9.463, 6.628, 23.954], [9.46, 2.628, 25.547], [4.267, 7.95, 21.725], [4.04, 9.647, 20.485], [9.414, 3.186, 20.345], [7.807, 8.732, 16.672], [5.962, 6.627, 23.954], [9.461, 4.1, 24.156], [4.143, 4.214, 20.685], [7.758, 8.063, 22.18], [2.411, 3.029, 20.423], [7.773, 9.543, 20.597], [7.711, 5.214, 24.437], [7.707, 3.776, 25.967], [2.26, 8.427, 20.338], [0.711, 5.216, 24.443], [7.692, 4.219, 20.518], [7.675, 2.799, 22.123], [0.72, 8.048, 22.15], [0.665, 4.253, 20.65], [2.434, 1.653, 21.947], [9.664, 9.778, 16.59], [2.389, 0.442, 20.22], [2.457, 1.38, 23.958], [2.46, 9.352, 24.156], [9.401, 1.697, 21.8], [2.177, 3.973, 16.136], [9.583, 8.444, 20.4], [0.709, 10.466, 24.443], [5.962, 1.376, 23.957], [6.049, 6.96, 21.79], [2.457, 6.631, 23.959], [0.715, 5.5, 22.29], [4.211, 5.215, 24.439], [3.088, 9.094, 12.443], [4.212, 6.581, 25.913], [4.645, 9.893, 14.848], [9.46, 9.351, 24.151], [4.212, 3.774, 25.966], [4.252, 2.689, 22.071], [5.962, 9.349, 24.15], [6.044, 1.587, 21.761], [7.941, 0.255, 22.321], [7.649, 5.509, 22.107], [0.71, 1.334, 25.918], [7.641, 9.739, 18.537], [9.471, 6.956, 21.861], [2.46, 2.628, 25.543], [3.002, 1.225, 16.913], [7.709, 9.025, 25.968], [0.708, 9.026, 25.968], [6.476, 10.332, 16.529], [4.173, 5.466, 22.309], [2.472, 6.897, 21.805], [2.459, 7.879, 25.544], [4.211, 9.023, 25.967], [0.711, 3.776, 25.97], [9.258, 7.51, 17.718], [7.711, 1.334, 25.917], [5.92, 3.251, 20.332], [4.21, 1.332, 25.912], [2.461, 4.101, 24.154], [9.46, 1.38, 23.96], [5.961, 7.877, 25.54], [9.46, 7.878, 25.541], [5.789, 2.18, 16.971], [7.252, 1.195, 20.021], [9.485, 5.613, 17.94], [9.466, 6.617, 14.461], [0.19, 7.796, 15.104], [0.72, 9.606, 18.501], [1.032, 1.813, 18.604], [0.957, 2.698, 13.757], [0.678, 9.471, 20.677], [2.319, 8.82, 16.236], [5.293, 1.192, 15.444], [3.906, 0.194, 22.319], [2.859, 7.26, 13.939], [0.385, 1.56, 16.249], [2.362, 4.981, 17.61], [0.126, 5.153, 13.943], [0.937, 7.57, 12.143], [1.927, 0.23, 14.392], [10.146, 0.804, 17.87], [1.16, 6.638, 17.486], [3.027, 9.182, 14.418], [0.728, 0.172, 22.239], [6.755, 0.991, 18.212], [1.889, 1.96, 15.185], [9.256, 5.423, 16.109], [3.573, 3.613, 18.458], [3.908, 6.089, 17.674], [5.359, 7.077, 18.574], [9.753, 0.422, 20.133], [6.515, 7.278, 17.197], [5.511, 5.716, 20.09], [9.632, 5.753, 20.235], [5.886, 10.042, 21.113], [8.478, 1.706, 17.743], [0.594, 4.466, 18.48], [7.993, 7.693, 14.979], [2.443, 5.559, 20.267], [6.664, 7.795, 19.987], [3.851, 2.142, 14.756], [0.679, 8.386, 16.972], [4.464, 8.645, 18.733], [2.994, 1.766, 18.65]]}, "structure_after_r2SCAN": {"cell_angstrom": [10.5, 10.5, 31.0], "elements": "Si Si Si Si O Si O O O O O O O O Si O Si O O O O Si Si O Si O Si Si O Si O Si O O Si O O Si Si O Si O O O Si O Si O O O O O O O O Si O O O Si O O O O O O Si O O O Si O O O O Hf Hf Hf O O Hf O Hf O Hf O O Hf O O Hf Hf O O Hf Hf O O Hf Hf O O O O Hf O O Hf O Hf O O Hf O O O O O O O Hf O O O O Hf Hf O O O O O Hf Hf O O O O O O O O Hf Hf O O Nb Nb O O O O Nb O Nb O O O Nb O O O Nb O Nb O Nb Nb O O O Nb O O O O O O O O O O O Nb O Nb", "tags": "101101010100101010011001100100000010100100011100110111110010110101011110122222222111122111122121111111221112212121212212111211212211122212122222111111111111111111111111111111111111111111", "positions_angstrom": [[6.542, 1.344, 12.579], [0.029, 0.477, 6.021], [4.365, 1.297, 10.745], [1.968, 0.36, 9.614], [0.359, 4.674, 5.381], [8.698, 2.76, 11.186], [9.82, 3.483, 7.404], [7.292, 2.659, 12.003], [0.684, 6.24, 7.591], [7.23, 0.031, 11.928], [0.181, 1.954, 5.369], [3.672, 9.9, 7.673], [9.916, 7.484, 9.951], [10.15, 7.222, 5.392], [4.501, 3.939, 9.279], [7.643, 7.976, 5.47], [10.291, 6.209, 8.977], [6.54, 6.491, 7.268], [8.519, 3.264, 5.101], [4.982, 0.05, 9.871], [9.467, 9.225, 11.846], [5.299, 6.483, 8.28], [2.772, 0.63, 7.071], [7.733, 4.482, 18.544], [8.619, 10.361, 11.112], [7.267, 3.893, 7.323], [9.726, 9.904, 8.542], [2.109, 5.123, 10.767], [4.418, 3.445, 7.772], [9.18, 8.419, 5.897], [9.658, 9.838, 5.221], [4.358, 3.107, 6.202], [4.987, 6.878, 5.19], [2.139, 1.494, 8.299], [0.478, 3.906, 12.956], [1.559, 10.446, 6.229], [4.964, 1.255, 12.242], [0.732, 6.16, 5.961], [6.57, 6.749, 5.68], [5.046, 7.965, 8.995], [3.713, 6.039, 5.852], [9.44, 8.628, 7.516], [3.912, 6.239, 7.456], [4.978, 2.678, 10.154], [4.194, 9.339, 9.106], [2.954, 6.443, 11.261], [8.556, 4.02, 8.278], [9.779, 0.637, 7.465], [6.6, 1.373, 14.208], [8.952, 6.768, 12.551], [2.232, 6.563, 5.46], [9.374, 1.292, 11.188], [5.453, 5.272, 9.354], [4.46, 0.549, 19.213], [8.4, 3.233, 9.671], [9.885, 7.692, 11.588], [7.074, 5.351, 5.03], [8.817, 5.601, 8.601], [9.722, 3.71, 11.954], [9.993, 3.36, 5.792], [0.707, 5.343, 9.994], [2.723, 1.234, 10.771], [3.708, 4.437, 5.504], [0.478, 10.242, 9.518], [3.584, 1.677, 6.113], [1.791, 4.266, 12.092], [7.146, 3.866, 5.698], [3.027, 4.315, 9.755], [2.717, 9.376, 9.787], [8.441, 9.983, 9.537], [2.435, 7.452, 12.421], [5.812, 2.971, 5.468], [0.41, 2.405, 22.21], [0.461, 6.217, 26.002], [7.465, 6.216, 25.995], [3.964, 10.098, 24.524], [5.714, 2.262, 25.625], [7.464, 10.1, 24.526], [5.714, 3.733, 24.232], [9.216, 6.261, 24.039], [9.213, 2.262, 25.631], [4.035, 7.598, 21.814], [3.81, 9.3, 20.586], [9.196, 2.814, 20.398], [7.626, 8.437, 16.742], [5.715, 6.26, 24.039], [9.215, 3.733, 24.241], [3.928, 3.868, 20.755], [7.502, 7.71, 22.276], [2.181, 2.682, 20.507], [7.525, 9.196, 20.691], [7.464, 4.847, 24.522], [7.46, 3.41, 26.052], [2.034, 8.075, 20.441], [0.464, 4.849, 24.527], [7.506, 3.883, 20.575], [7.47, 2.467, 22.196], [0.474, 7.687, 22.232], [0.425, 3.901, 20.721], [2.204, 1.3, 22.037], [9.468, 9.507, 16.693], [2.171, 0.098, 20.302], [2.211, 1.013, 24.042], [2.213, 8.986, 24.241], [9.174, 1.342, 21.878], [1.996, 3.698, 16.229], [9.33, 8.091, 20.498], [0.462, 10.1, 24.528], [5.716, 1.01, 24.042], [5.803, 6.591, 21.89], [2.21, 6.264, 24.044], [0.479, 5.14, 22.36], [3.964, 4.848, 24.523], [3.004, 8.979, 12.525], [3.966, 6.214, 25.998], [4.524, 9.733, 14.917], [9.213, 8.984, 24.236], [3.965, 3.407, 26.05], [4.026, 2.327, 22.134], [5.715, 8.982, 24.235], [5.837, 1.271, 21.849], [7.719, -0.094, 22.402], [7.405, 5.148, 22.191], [0.463, 0.967, 26.002], [7.354, 9.402, 18.63], [9.213, 6.598, 21.953], [2.214, 2.262, 25.628], [2.728, 0.997, 17.013], [7.462, 8.658, 26.052], [0.461, 8.66, 26.053], [6.396, 10.108, 16.536], [3.929, 5.108, 22.384], [2.234, 6.538, 21.888], [2.213, 7.512, 25.629], [3.964, 8.657, 26.052], [0.464, 3.41, 26.055], [9.08, 7.207, 17.78], [7.464, 0.967, 26.001], [5.715, 2.924, 20.409], [3.963, 0.965, 25.997], [2.214, 3.734, 24.239], [9.213, 1.013, 24.045], [5.714, 7.51, 25.625], [9.213, 7.511, 25.625], [5.609, 1.898, 17.081], [7.051, 0.864, 20.112], [9.259, 5.29, 17.941], [9.288, 6.43, 14.456], [-0.024, 7.601, 15.155], [0.515, 9.27, 18.601], [0.801, 1.498, 18.706], [0.867, 2.606, 13.843], [0.438, 9.103, 20.767], [2.104, 8.635, 16.288], [5.242, 1.003, 15.453], [3.627, -0.187, 22.413], [2.708, 7.13, 14.008], [0.202, 1.297, 16.325], [2.171, 4.695, 17.722], [0.062, 5.068, 13.959], [0.85, 7.489, 12.18], [1.775, 0.068, 14.425], [9.926, 0.487, 17.992], [1.014, 6.356, 17.509], [2.883, 9.05, 14.49], [0.486, -0.188, 22.315], [6.529, 0.675, 18.306], [1.685, 1.765, 15.312], [9.078, 5.164, 16.112], [3.352, 3.303, 18.564], [3.714, 5.768, 17.782], [5.164, 6.774, 18.662], [9.528, 0.065, 20.2], [6.317, 7.011, 17.284], [5.276, 5.385, 20.16], [9.348, 5.377, 20.336], [5.646, 9.742, 21.213], [8.282, 1.391, 17.875], [0.361, 4.192, 18.543], [7.783, 7.414, 15.036], [2.204, 5.219, 20.327], [6.413, 7.469, 20.096], [3.738, 1.887, 14.896], [0.506, 8.099, 17.033], [4.229, 8.316, 18.812], [2.778, 1.446, 18.76]]}, "run_times": ["melt and quench of 2 cells with the learned potential PET-MAD, 64 runs (186 atoms): 3,165 to 6,610 s each on 4 vCPUs (AMD EPYC, Intel Xeon).", "r²SCAN relaxation, 128 runs (186 atoms): 113 to 1,153 s each on 16 vCPUs (AMD EPYC, Intel Xeon).", "HSE06 single point, 4 runs (186 atoms): 591 to 1,228 s each on 16 vCPUs (AMD EPYC, Intel Xeon)."]}